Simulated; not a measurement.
{"formula": "ScCo6P4", "space_group": "P-6m2", "property": "magnetic moments under pressure", "method": {"name": "r²SCAN, from cells of slightly less and more volume with the shape and atoms relaxed, at 0 K", "program": "dft", "known_error": "In our tests of r²SCAN on three strongly magnetic metals, the net moment's fall with pressure was within 12% of the measured one in two of them, but three times too small in YFe₂, and in 29 crystals whose d ln m/d ln V was 1 or more, another meta-GGA found no magnetic order in half, and typically differed by a factor of two in the rest."}, "notes": ["The remaining notes are on the crystal's structure and ground state.", "r²SCAN puts the magnetic metals Cr, Fe and Co too low in energy beside many of their compounds, so one that has been made can seem unstable, most of all where that element is among its competing phases.", "r²SCAN can give a metal moments that are too large, or that the real one lacks, and can choose the wrong order."], "caution": "The crystal's structure or ground state is in some doubt; see the notes after the results.", "values": {"log_moment_slope_with_log_volume": 2.38, "hydrostatic_bulk_modulus_GPa": 216}, "structure": {"cell": {"a": 6.461, "c": 3.435}, "sites": [["Sc", "1a", 0, 0, 0], ["Co", "3j", 0.534, 0.466, 0], ["Co", "3k", 0.2003, 0.7997, 0.5], ["P", "1c", "1/3", "2/3", 0], ["P", "3k", 0.8135, 0.1865, 0.5]], "relaxed_in": "r²SCAN", "starting_structure": "a calculated one, made by putting other elements into a structure from the Materials Project or the Crystallography Open Database and relaxing it with the learned potential PET-OMat"}, "ground_state": {"method": "r²SCAN", "program": "dft", "energy_above_hull_meV_per_atom": 22, "magnetic_order": "antiferromagnetic"}, "notes_on_the_results": {"notes": ["With 2% less and more volume (steps of 0.02 in ln V), and the shape and atoms relaxed, in the same magnetic order, the pressure changes by +4.53 and −4.12 GPa, which is a bulk modulus of 216 GPa. Each 1% of volume changes a by 0.34% and c by 0.33%.", "The integral of the spin density's size, which is 0.31 μB per atom, changes by −4.76% when squeezed and by +4.77% when stretched, so d ln m/d ln V is 2.38.", "The remaining notes are on the crystal's structure and ground state.", "The ground state's bands, in r²SCAN, touch or overlap only slightly, and that functional can close a real gap."]}, "run_times": {"this_property": ["r²SCAN relaxation in a fixed cell, 5 runs (22 atoms, 6×6×6 k-mesh, spin-polarised): from 27 s (1 step) to 61 s (4 steps) on 16 vCPUs (AMD EPYC), summing to 3.6 min."]}}